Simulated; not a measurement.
{"material": "amorphous Nb₀.₆Sc₀.₄O₂.₁ on 4H-SiC", "family": "amorphous insulators on GaN and silicon carbide", "design": {"channel": "4H-SiC", "host": "Nb", "guest": "Sc", "share": 0.4, "nitrogen": 0}, "what": "one periodic stack of amorphous Nb₀.₆Sc₀.₄O₂.₁ and 4H-SiC(0001), with two interfaces", "formula": "Nb18Sc12C120H24O75Si120", "method": "Quenched from the melt with the learned potential PET-MAD, and partly relaxed in r²SCAN with the channel's inner planes held. The barriers use this stack's line-up, HSE06 edges for the channel, and dielectric-dependent PBE0 edges for the vibrating glass. The channel is two mirrored halves, whose backs are capped with hydrogen and face each other across a gap.", "check_against_measurements": {"summary": "Barriers for holes were compared with 18 photoemission values from three groups, mostly of simple oxides on GaN. A change of insulator within one group's values was 0.63 eV off, against 1.03 eV for predicting no change, but among the metal oxides alone it was hardly better than predicting no change. Barriers for electrons failed the same check (1.6 eV off, no better than no change), and oxynitrides, the interface's own dipole and the other properties are unchecked.", "properties": {"barrier for holes": {"bar": "missed, with an error in a change of 0.63 eV, where 0.5 was allowed and predicting no change gives 1.03", "least_change_taken_as_resolved": "0.65 eV"}}, "failed": {"barrier for electrons": "an error in a change of 1.63 eV, against a bar of 0.50 and 1.60 for predicting no change"}}, "known_limit": "Against 12 measured cases on GaN and SiC, ten of this method's conduction edges were within about 0.8 eV, as often high as low. MgO's was about 3 eV too low, and that of an oxide of Al and Ti 1.5 eV too high. So a change in the barrier for electrons between insulators was no better than predicting none.", "caveats": ["By our own rule, a cell is partly crystallised if its cations' strongest Bragg peak is over half a perfect crystal's. Glassy ones have 0.15 to 0.4 of it, and some lie between.", "The hybrid's gaps of these glasses can miss those of real films by about 2 eV either way. Silica's is 9.9 eV against a measured 8.9 (Afanas'ev and Stesmans, 2000), and MgO's barriers on GaN are 2.3 eV for holes and 0.1 for electrons, against a measured 1.2 and 2.8 (Supardan and colleagues, 2019)."], "quench_ps": 13.8, "partly_crystallised": false, "strongest_bragg_peak_of_the_cations": 0.28, "barriers_ev": {"electrons": -0.491, "holes": 2.654}, "r2scan_gap_at_one_k_point_ev": 1.727, "largest_force_left_ev_angstrom": 0.272, "structure_from_learned_potential": {"lattice_angstrom": [[9.228, 5.328, 0.0], [-9.228, 5.328, 0.0], [0.0, 0.0, 45.092]], "sites_fractional": [["Si", 0.0005, 0.5049, 0.6089], ["Si", 0.1686, 0.8354, 0.6078], ["Si", 0.0036, 0.0039, 0.6073], ["Si", 0.1703, 0.3387, 0.6082], ["Si", 0.3304, 0.6679, 0.6076], ["Si", 0.3368, 0.172, 0.6077], ["Si", 0.4995, 0.5062, 0.6076], ["Si", 0.668, 0.8373, 0.6082], ["Si", 0.5026, 0.0062, 0.6081], ["Si", 0.6667, 0.3388, 0.6095], ["Si", 0.8305, 0.6674, 0.6087], ["Si", 0.8365, 0.1713, 0.6079], ["C", 0.1667, 0.6692, 0.5936], ["C", 0.3348, 0.0031, 0.5939], ["C", 0.1687, 0.1709, 0.5939], ["C", 0.3342, 0.5046, 0.5934], ["C", 0.4999, 0.8362, 0.5947], ["C", 0.5024, 0.3395, 0.5943], ["C", 0.6671, 0.6707, 0.5938], ["C", 0.8352, 0.0028, 0.5942], ["C", 0.6683, 0.1726, 0.5944], ["C", 0.8326, 0.5024, 0.5948], ["C", 0.9997, 0.8338, 0.5944], ["C", 0.0027, 0.3383, 0.5945], ["Si", 0.1666, 0.6669, 0.552], ["Si", 0.3336, 0.0003, 0.5521], ["Si", 0.1669, 0.1675, 0.5521], ["Si", 0.3334, 0.5008, 0.5518], ["Si", 0.4998, 0.8337, 0.5523], ["Si", 0.5007, 0.3345, 0.5522], ["Si", 0.6668, 0.6673, 0.552], ["Si", 0.8336, 0.0003, 0.5521], ["Si", 0.6668, 0.1681, 0.5523], ["Si", 0.8329, 0.5001, 0.5525], ["Si", 0.9997, 0.8329, 0.5522], ["Si", 0.0006, 0.3344, 0.5524], ["C", 0.1667, 0.5, 0.5381], ["C", 0.3333, 0.8333, 0.5381], ["C", 0.1667, 1.0, 0.5381], ["C", 0.3333, 0.3333, 0.5381], ["C", 0.5, 0.6667, 0.5381], ["C", 0.5, 0.1667, 0.5381], ["C", 0.6667, 0.5, 0.5381], ["C", 0.8333, 0.8333, 0.5381], ["C", 0.6667, 1.0, 0.5381], ["C", 0.8333, 0.3333, 0.5381], ["C", 0.0, 0.6667, 0.5381], ["C", 0.0, 0.1667, 0.5381], ["Si", 0.1667, 0.5, 0.4961], ["Si", 0.3333, 0.8333, 0.4961], ["Si", 0.1667, 1.0, 0.4961], ["Si", 0.3333, 0.3333, 0.4961], ["Si", 0.5, 0.6667, 0.4961], ["Si", 0.5, 0.1667, 0.4961], ["Si", 0.6667, 0.5, 0.4961], ["Si", 0.8333, 0.8333, 0.4961], ["Si", 0.6667, 1.0, 0.4961], ["Si", 0.8333, 0.3333, 0.4961], ["Si", 0.0, 0.6667, 0.4961], ["Si", 0.0, 0.1667, 0.4961], ["C", 0.1667, 0.6667, 0.4821], ["C", 0.3333, 0.0, 0.4821], ["C", 0.1667, 0.1667, 0.4821], ["C", 0.3333, 0.5, 0.4821], ["C", 0.5, 0.8333, 0.4821], ["C", 0.5, 0.3333, 0.4821], ["C", 0.6667, 0.6667, 0.4821], ["C", 0.8333, 0.0, 0.4821], ["C", 0.6667, 0.1667, 0.4821], ["C", 0.8333, 0.5, 0.4821], ["C", 0.0, 0.8333, 0.4821], ["C", 0.0, 0.3333, 0.4821], ["Si", 0.1667, 0.6667, 0.4402], ["Si", 0.3333, 0.0, 0.4402], ["Si", 0.1667, 0.1667, 0.4402], ["Si", 0.3333, 0.5, 0.4402], ["Si", 0.5, 0.8333, 0.4402], ["Si", 0.5, 0.3333, 0.4402], ["Si", 0.6667, 0.6667, 0.4402], ["Si", 0.8333, 0.0, 0.4402], ["Si", 0.6667, 0.1667, 0.4402], ["Si", 0.8333, 0.5, 0.4402], ["Si", 0.0, 0.8333, 0.4402], ["Si", 0.0, 0.3333, 0.4402], ["C", 1.0, 0.5, 0.4264], ["C", 0.1667, 0.8333, 0.4264], ["C", 0.0, 0.0, 0.4264], ["C", 0.1667, 0.3333, 0.4264], ["C", 0.3333, 0.6667, 0.4264], ["C", 0.3333, 0.1667, 0.4264], ["C", 0.5, 0.5, 0.4264], ["C", 0.6667, 0.8333, 0.4264], ["C", 0.5, 1.0, 0.4264], ["C", 0.6667, 0.3333, 0.4264], ["C", 0.8333, 0.6667, 0.4264], ["C", 0.8333, 0.1667, 0.4264], ["Si", 1.0, 0.5, 0.3844], ["Si", 0.1667, 0.8333, 0.3844], ["Si", 0.0, 0.0, 0.3844], ["Si", 0.1667, 0.3333, 0.3844], ["Si", 0.3333, 0.6667, 0.3844], ["Si", 0.3333, 0.1667, 0.3844], ["Si", 0.5, 0.5, 0.3844], ["Si", 0.6667, 0.8333, 0.3844], ["Si", 0.5, 1.0, 0.3844], ["Si", 0.6667, 0.3333, 0.3844], ["Si", 0.8333, 0.6667, 0.3844], ["Si", 0.8333, 0.1667, 0.3844], ["C", 0.1667, 0.6667, 0.3704], ["C", 0.3333, 0.0, 0.3704], ["C", 0.1667, 0.1667, 0.3704], ["C", 0.3333, 0.5, 0.3704], ["C", 0.5, 0.8333, 0.3704], ["C", 0.5, 0.3333, 0.3704], ["C", 0.6667, 0.6667, 0.3704], ["C", 0.8333, 0.0, 0.3704], ["C", 0.6667, 0.1667, 0.3704], ["C", 0.8333, 0.5, 0.3704], ["C", 0.0, 0.8333, 0.3704], ["C", 0.0, 0.3333, 0.3704], ["H", 0.1667, 0.6667, 0.3467], ["H", 0.3333, 0.0, 0.3467], ["H", 0.1667, 0.1667, 0.3467], ["H", 0.3333, 0.5, 0.3467], ["H", 0.5, 0.8333, 0.3467], ["H", 0.5, 0.3333, 0.3467], ["H", 0.6667, 0.6667, 0.3467], ["H", 0.8333, 0.0, 0.3467], ["H", 0.6667, 0.1667, 0.3467], ["H", 0.8333, 0.5, 0.3467], ["H", 0.0, 0.8333, 0.3467], ["H", 0.0, 0.3333, 0.3467], ["Si", 0.9986, 0.5057, 0.999], ["Si", 0.1694, 0.8393, 0.0012], ["Si", 0.0033, 0.0003, 0.9989], ["Si", 0.1669, 0.3374, 0.0003], ["Si", 0.3307, 0.668, 0.0003], ["Si", 0.3327, 0.1705, 0.0006], ["Si", 0.4979, 0.4994, 0.9999], ["Si", 0.6637, 0.8313, 0.9997], ["Si", 0.5011, 0.0022, 0.9992], ["Si", 0.6606, 0.332, 0.9993], ["Si", 0.8276, 0.6671, 0.9983], ["Si", 0.8366, 0.1707, 0.9998], ["C", 0.1662, 0.6701, 0.0143], ["C", 0.3358, 0.0051, 0.0143], ["C", 0.1655, 0.169, 0.0139], ["C", 0.3339, 0.5029, 0.0142], ["C", 0.4987, 0.8345, 0.0135], ["C", 0.4985, 0.3349, 0.0143], ["C", 0.6638, 0.666, 0.0141], ["C", 0.834, 0.0, 0.0125], ["C", 0.6674, 0.1691, 0.0137], ["C", 0.8285, 0.5002, 0.0125], ["C", 0.9973, 0.8317, 0.0135], ["C", 0.001, 0.3386, 0.0137], ["Si", 0.1666, 0.667, 0.0558], ["Si", 0.3341, 0.0011, 0.0559], ["Si", 0.1662, 0.1669, 0.0557], ["Si", 0.3337, 0.5007, 0.0558], ["Si", 0.4998, 0.8336, 0.0555], ["Si", 0.5, 0.3337, 0.0559], ["Si", 0.6662, 0.6664, 0.0557], ["Si", 0.8335, 0.9998, 0.0551], ["Si", 0.6668, 0.1673, 0.0555], ["Si", 0.8323, 0.5, 0.0551], ["Si", 0.9989, 0.8326, 0.0554], ["Si", 0.0002, 0.3345, 0.0555], ["C", 0.1667, 0.5, 0.0697], ["C", 0.3333, 0.8333, 0.0697], ["C", 0.1667, 1.0, 0.0697], ["C", 0.3333, 0.3333, 0.0697], ["C", 0.5, 0.6667, 0.0697], ["C", 0.5, 0.1667, 0.0697], ["C", 0.6667, 0.5, 0.0697], ["C", 0.8333, 0.8333, 0.0697], ["C", 0.6667, 1.0, 0.0697], ["C", 0.8333, 0.3333, 0.0697], ["C", 0.0, 0.6667, 0.0697], ["C", 0.0, 0.1667, 0.0697], ["Si", 0.1667, 0.5, 0.1117], ["Si", 0.3333, 0.8333, 0.1117], ["Si", 0.1667, 1.0, 0.1117], ["Si", 0.3333, 0.3333, 0.1117], ["Si", 0.5, 0.6667, 0.1117], ["Si", 0.5, 0.1667, 0.1117], ["Si", 0.6667, 0.5, 0.1117], ["Si", 0.8333, 0.8333, 0.1117], ["Si", 0.6667, 1.0, 0.1117], ["Si", 0.8333, 0.3333, 0.1117], ["Si", 0.0, 0.6667, 0.1117], ["Si", 0.0, 0.1667, 0.1117], ["C", 0.1667, 0.6667, 0.1257], ["C", 0.3333, 0.0, 0.1257], ["C", 0.1667, 0.1667, 0.1257], ["C", 0.3333, 0.5, 0.1257], ["C", 0.5, 0.8333, 0.1257], ["C", 0.5, 0.3333, 0.1257], ["C", 0.6667, 0.6667, 0.1257], ["C", 0.8333, 0.0, 0.1257], ["C", 0.6667, 0.1667, 0.1257], ["C", 0.8333, 0.5, 0.1257], ["C", 0.0, 0.8333, 0.1257], ["C", 0.0, 0.3333, 0.1257], ["Si", 0.1667, 0.6667, 0.1675], ["Si", 0.3333, 0.0, 0.1675], ["Si", 0.1667, 0.1667, 0.1675], ["Si", 0.3333, 0.5, 0.1675], ["Si", 0.5, 0.8333, 0.1675], ["Si", 0.5, 0.3333, 0.1675], ["Si", 0.6667, 0.6667, 0.1675], ["Si", 0.8333, 0.0, 0.1675], ["Si", 0.6667, 0.1667, 0.1675], ["Si", 0.8333, 0.5, 0.1675], ["Si", 0.0, 0.8333, 0.1675], ["Si", 0.0, 0.3333, 0.1675], ["C", 1.0, 0.5, 0.1814], ["C", 0.1667, 0.8333, 0.1814], ["C", 0.0, 0.0, 0.1814], ["C", 0.1667, 0.3333, 0.1814], ["C", 0.3333, 0.6667, 0.1814], ["C", 0.3333, 0.1667, 0.1814], ["C", 0.5, 0.5, 0.1814], ["C", 0.6667, 0.8333, 0.1814], ["C", 0.5, 1.0, 0.1814], ["C", 0.6667, 0.3333, 0.1814], ["C", 0.8333, 0.6667, 0.1814], ["C", 0.8333, 0.1667, 0.1814], ["Si", 1.0, 0.5, 0.2234], ["Si", 0.1667, 0.8333, 0.2234], ["Si", 0.0, 0.0, 0.2234], ["Si", 0.1667, 0.3333, 0.2234], ["Si", 0.3333, 0.6667, 0.2234], ["Si", 0.3333, 0.1667, 0.2234], ["Si", 0.5, 0.5, 0.2234], ["Si", 0.6667, 0.8333, 0.2234], ["Si", 0.5, 1.0, 0.2234], ["Si", 0.6667, 0.3333, 0.2234], ["Si", 0.8333, 0.6667, 0.2234], ["Si", 0.8333, 0.1667, 0.2234], ["C", 0.1667, 0.6667, 0.2373], ["C", 0.3333, 0.0, 0.2373], ["C", 0.1667, 0.1667, 0.2373], ["C", 0.3333, 0.5, 0.2373], ["C", 0.5, 0.8333, 0.2373], ["C", 0.5, 0.3333, 0.2373], ["C", 0.6667, 0.6667, 0.2373], ["C", 0.8333, 0.0, 0.2373], ["C", 0.6667, 0.1667, 0.2373], ["C", 0.8333, 0.5, 0.2373], ["C", 0.0, 0.8333, 0.2373], ["C", 0.0, 0.3333, 0.2373], ["H", 0.1667, 0.6667, 0.2611], ["H", 0.3333, 0.0, 0.2611], ["H", 0.1667, 0.1667, 0.2611], ["H", 0.3333, 0.5, 0.2611], ["H", 0.5, 0.8333, 0.2611], ["H", 0.5, 0.3333, 0.2611], ["H", 0.6667, 0.6667, 0.2611], ["H", 0.8333, 0.0, 0.2611], ["H", 0.6667, 0.1667, 0.2611], ["H", 0.8333, 0.5, 0.2611], ["H", 0.0, 0.8333, 0.2611], ["H", 0.0, 0.3333, 0.2611], ["O", 0.0753, 0.779, 0.7972], ["O", 0.3141, 0.6576, 0.9637], ["O", 0.2105, 0.1162, 0.7094], ["Sc", 0.4987, 0.8398, 0.6694], ["O", 0.5955, 0.678, 0.858], ["O", 0.8092, 0.6622, 0.6453], ["O", 0.8476, 0.1797, 0.7487], ["O", 0.185, 0.8559, 0.9651], ["O", 0.6444, 0.0052, 0.6958], ["O", 0.9301, 0.7701, 0.7435], ["O", 0.5501, 0.9361, 0.8614], ["Nb", 0.4439, 0.2339, 0.8166], ["O", 0.7527, 0.8544, 0.751], ["O", 0.4051, 0.3908, 0.6939], ["Sc", 0.4474, 0.4905, 0.8752], ["O", 0.2167, 0.1062, 0.8216], ["Nb", 0.485, 0.3088, 0.9312], ["Nb", 0.1934, 0.3141, 0.7778], ["O", 0.3393, 0.17, 0.6434], ["O", 0.9998, 0.2461, 0.8754], ["O", 0.2575, 0.7247, 0.7579], ["O", 0.5413, 0.5872, 0.7561], ["Nb", 0.7141, 0.6198, 0.7412], ["O", 0.111, 0.8293, 0.9136], ["Sc", 0.7003, 0.1859, 0.6686], ["Sc", 0.1243, 0.6623, 0.6747], ["O", 0.1553, 0.4826, 0.6944], ["O", 0.0291, 0.9976, 0.9634], ["O", 0.0794, 0.0607, 0.7664], ["Sc", 0.6785, 0.1535, 0.9411], ["O", 0.0018, 0.5303, 0.9636], ["O", 0.06, 0.0654, 0.9072], ["Nb", 0.0331, 0.9721, 0.7259], ["O", 0.179, 0.5382, 0.9139], ["O", 0.4833, 0.6435, 0.9165], ["Sc", 0.4204, 0.28, 0.7294], ["O", 0.466, 0.1334, 0.8495], ["O", 0.3211, 0.8402, 0.6959], ["Sc", 0.842, 0.8426, 0.6697], ["O", 0.3568, 0.2836, 0.7736], ["Nb", 0.6733, 0.6908, 0.9335], ["O", 0.7862, 0.8443, 0.9087], ["Sc", 0.4392, 0.6983, 0.7698], ["O", 0.0645, 0.2633, 0.8111], ["O", 0.0027, 0.4861, 0.8306], ["O", 0.5636, 0.8075, 0.804], ["Nb", 0.0405, 0.6764, 0.7584], ["O", 0.1811, 0.9008, 0.7452], ["O", 0.1737, 0.8367, 0.6444], ["O", 0.3243, 0.6647, 0.6449], ["O", 0.4606, 0.3816, 0.8399], ["O", 0.837, 0.1743, 0.6437], ["Nb", 0.8926, 0.0478, 0.8903], ["O", 0.8039, 0.669, 0.962], ["O", 0.8958, 0.0058, 0.705], ["Sc", 0.8364, 0.4128, 0.8004], ["O", 0.7226, 0.6809, 0.6999], ["O", 0.4966, 0.5151, 0.6443], ["O", 0.3714, 0.0384, 0.788], ["O", 0.0121, 0.9983, 0.6439], ["Nb", 0.1637, 0.9991, 0.9327], ["Nb", 0.0851, 0.3811, 0.8445], ["Nb", 0.3686, 0.9197, 0.7337], ["O", 0.3332, 0.1776, 0.9641], ["O", 0.0059, 0.524, 0.6446], ["O", 0.0246, 0.856, 0.6915], ["O", 0.7446, 0.0887, 0.9031], ["O", 0.2734, 0.4892, 0.8561], ["O", 0.6128, 0.2428, 0.9064], ["Nb", 0.1787, 0.9799, 0.7906], ["O", 0.6228, 0.3066, 0.7991], ["Nb", 0.998, 0.3958, 0.7248], ["Nb", 0.622, 0.1424, 0.8705], ["O", 0.6361, 0.4337, 0.7215], ["O", 0.5127, 0.0077, 0.9634], ["Nb", 0.325, 0.4906, 0.6748], ["O", 0.4928, 0.4897, 0.963], ["O", 0.3463, 0.1257, 0.9135], ["O", 0.6698, 0.8395, 0.645], ["O", 0.8233, 0.5622, 0.7728], ["Nb", 0.636, 0.8457, 0.8414], ["Nb", 0.7378, 0.0003, 0.7328], ["O", 0.5167, 0.0133, 0.6446], ["O", 0.9881, 0.4646, 0.7656], ["Sc", 0.1904, 0.017, 0.6671], ["O", 0.8419, 0.1795, 0.9641], ["O", 0.3376, 0.3623, 0.9133], ["O", 0.6123, 0.4945, 0.9118], ["O", 0.1947, 0.3575, 0.644], ["O", 0.6633, 0.3433, 0.647], ["O", 0.8385, 0.9704, 0.8512], ["O", 0.4585, 0.1171, 0.7256], ["O", 0.7605, 0.2506, 0.8451], ["O", 0.021, 0.5965, 0.7172], ["Sc", 0.6338, 0.4959, 0.6741], ["Sc", 0.1422, 0.6814, 0.9381], ["O", 0.2896, 0.504, 0.787], ["O", 0.5309, 0.9058, 0.7489], ["O", 0.8439, 0.3135, 0.7005], ["O", 0.4495, 0.6646, 0.6937], ["O", 0.1802, 0.3556, 0.9642], ["Nb", 0.2988, 0.4992, 0.9351], ["O", 0.634, 0.3151, 0.9623], ["O", 0.1291, 0.3229, 0.7401], ["O", 0.6539, 0.8094, 0.9636]]}, "structure_after_r2scan": {"lattice_angstrom": [[9.228, 5.328, 0.0], [-9.228, 5.328, 0.0], [0.0, 0.0, 45.092]], "sites_fractional": [["Si", 0.9998, 0.5009, 0.6085], ["Si", 0.1678, 0.833, 0.6079], ["Si", 0.0019, 0.0003, 0.6072], ["Si", 0.1698, 0.3355, 0.6075], ["Si", 0.3304, 0.6655, 0.6071], ["Si", 0.3344, 0.1673, 0.6081], ["Si", 0.4999, 0.5025, 0.6061], ["Si", 0.6674, 0.8342, 0.6075], ["Si", 0.5028, 0.0035, 0.6081], ["Si", 0.667, 0.3341, 0.6088], ["Si", 0.8301, 0.6646, 0.6081], ["Si", 0.836, 0.1685, 0.6077], ["C", 0.166, 0.6669, 0.5937], ["C", 0.3346, 0.0003, 0.5942], ["C", 0.1675, 0.1675, 0.5939], ["C", 0.3341, 0.5021, 0.593], ["C", 0.4996, 0.8339, 0.5945], ["C", 0.5012, 0.3347, 0.5944], ["C", 0.667, 0.6682, 0.5933], ["C", 0.8346, 0.0006, 0.594], ["C", 0.6682, 0.1692, 0.594], ["C", 0.8325, 0.4996, 0.5946], ["C", 0.9995, 0.8314, 0.5943], ["C", 0.0022, 0.3353, 0.5943], ["Si", 0.1664, 0.6666, 0.5519], ["Si", 0.3335, 0.9998, 0.5522], ["Si", 0.1666, 0.1667, 0.552], ["Si", 0.3333, 0.5005, 0.5515], ["Si", 0.4997, 0.8333, 0.5521], ["Si", 0.5004, 0.3333, 0.5521], ["Si", 0.6669, 0.6671, 0.5517], ["Si", 0.8336, 0.0001, 0.552], ["Si", 0.6668, 0.1675, 0.5521], ["Si", 0.833, 0.4997, 0.5523], ["Si", 0.9997, 0.8325, 0.5522], ["Si", 0.0004, 0.3338, 0.5523], ["C", 0.1667, 0.5, 0.5381], ["C", 0.3333, 0.8333, 0.5381], ["C", 0.1667, 1.0, 0.5381], ["C", 0.3333, 0.3333, 0.5381], ["C", 0.5, 0.6667, 0.5381], ["C", 0.5, 0.1667, 0.5381], ["C", 0.6667, 0.5, 0.5381], ["C", 0.8333, 0.8333, 0.5381], ["C", 0.6667, 1.0, 0.5381], ["C", 0.8333, 0.3333, 0.5381], ["C", 0.0, 0.6667, 0.5381], ["C", 0.0, 0.1667, 0.5381], ["Si", 0.1667, 0.5, 0.4961], ["Si", 0.3333, 0.8333, 0.4961], ["Si", 0.1667, 1.0, 0.4961], ["Si", 0.3333, 0.3333, 0.4961], ["Si", 0.5, 0.6667, 0.4961], ["Si", 0.5, 0.1667, 0.4961], ["Si", 0.6667, 0.5, 0.4961], ["Si", 0.8333, 0.8333, 0.4961], ["Si", 0.6667, 1.0, 0.4961], ["Si", 0.8333, 0.3333, 0.4961], ["Si", 0.0, 0.6667, 0.4961], ["Si", 0.0, 0.1667, 0.4961], ["C", 0.1667, 0.6667, 0.4821], ["C", 0.3333, 0.0, 0.4821], ["C", 0.1667, 0.1667, 0.4821], ["C", 0.3333, 0.5, 0.4821], ["C", 0.5, 0.8333, 0.4821], ["C", 0.5, 0.3333, 0.4821], ["C", 0.6667, 0.6667, 0.4821], ["C", 0.8333, 0.0, 0.4821], ["C", 0.6667, 0.1667, 0.4821], ["C", 0.8333, 0.5, 0.4821], ["C", 0.0, 0.8333, 0.4821], ["C", 0.0, 0.3333, 0.4821], ["Si", 0.1667, 0.6667, 0.4402], ["Si", 0.3333, 0.0, 0.4402], ["Si", 0.1667, 0.1667, 0.4402], ["Si", 0.3333, 0.5, 0.4402], ["Si", 0.5, 0.8333, 0.4402], ["Si", 0.5, 0.3333, 0.4402], ["Si", 0.6667, 0.6667, 0.4402], ["Si", 0.8333, 0.0, 0.4402], ["Si", 0.6667, 0.1667, 0.4402], ["Si", 0.8333, 0.5, 0.4402], ["Si", 0.0, 0.8333, 0.4402], ["Si", 0.0, 0.3333, 0.4402], ["C", 1.0, 0.5, 0.4264], ["C", 0.1667, 0.8333, 0.4264], ["C", 0.0, 0.0, 0.4264], ["C", 0.1667, 0.3333, 0.4264], ["C", 0.3333, 0.6667, 0.4264], ["C", 0.3333, 0.1667, 0.4264], ["C", 0.5, 0.5, 0.4264], ["C", 0.6667, 0.8333, 0.4264], ["C", 0.5, 1.0, 0.4264], ["C", 0.6667, 0.3333, 0.4264], ["C", 0.8333, 0.6667, 0.4264], ["C", 0.8333, 0.1667, 0.4264], ["Si", 1.0, 0.5, 0.3844], ["Si", 0.1667, 0.8333, 0.3844], ["Si", 0.0, 0.0, 0.3844], ["Si", 0.1667, 0.3333, 0.3844], ["Si", 0.3333, 0.6667, 0.3844], ["Si", 0.3333, 0.1667, 0.3844], ["Si", 0.5, 0.5, 0.3844], ["Si", 0.6667, 0.8333, 0.3844], ["Si", 0.5, 1.0, 0.3844], ["Si", 0.6667, 0.3333, 0.3844], ["Si", 0.8333, 0.6667, 0.3844], ["Si", 0.8333, 0.1667, 0.3844], ["C", 0.1667, 0.6667, 0.3704], ["C", 0.3333, 0.0, 0.3704], ["C", 0.1667, 0.1667, 0.3704], ["C", 0.3333, 0.5, 0.3704], ["C", 0.5, 0.8333, 0.3704], ["C", 0.5, 0.3333, 0.3704], ["C", 0.6667, 0.6667, 0.3704], ["C", 0.8333, 0.0, 0.3704], ["C", 0.6667, 0.1667, 0.3704], ["C", 0.8333, 0.5, 0.3704], ["C", 0.0, 0.8333, 0.3704], ["C", 0.0, 0.3333, 0.3704], ["H", 0.1667, 0.6667, 0.3467], ["H", 0.3333, 0.0, 0.3467], ["H", 0.1667, 0.1667, 0.3467], ["H", 0.3333, 0.5, 0.3467], ["H", 0.5, 0.8333, 0.3467], ["H", 0.5, 0.3333, 0.3467], ["H", 0.6667, 0.6667, 0.3467], ["H", 0.8333, 0.0, 0.3467], ["H", 0.6667, 0.1667, 0.3467], ["H", 0.8333, 0.5, 0.3467], ["H", 0.0, 0.8333, 0.3467], ["H", 0.0, 0.3333, 0.3467], ["Si", 0.9977, 0.5017, 0.9993], ["Si", 0.1693, 0.8357, 0.0015], ["Si", 0.0036, 0.9973, 0.9987], ["Si", 0.1658, 0.3333, 0.0011], ["Si", 0.3302, 0.6646, 0.0005], ["Si", 0.3325, 0.1672, 0.0006], ["Si", 0.4973, 0.4977, 0.0005], ["Si", 0.6635, 0.8284, 0.9997], ["Si", 0.5005, 0.9985, 0.9994], ["Si", 0.6605, 0.329, 0.9995], ["Si", 0.8276, 0.6634, 0.9989], ["Si", 0.8378, 0.168, 0.0002], ["C", 0.1658, 0.6669, 0.0143], ["C", 0.3355, 0.0022, 0.0142], ["C", 0.1653, 0.1657, 0.0139], ["C", 0.333, 0.4999, 0.0144], ["C", 0.4985, 0.8313, 0.0134], ["C", 0.4983, 0.3326, 0.0141], ["C", 0.6641, 0.6641, 0.0142], ["C", 0.8341, 0.997, 0.0123], ["C", 0.6674, 0.1662, 0.0136], ["C", 0.8283, 0.4971, 0.0127], ["C", 0.9976, 0.8291, 0.0134], ["C", 0.0009, 0.336, 0.014], ["Si", 0.1665, 0.6665, 0.0559], ["Si", 0.3342, 0.0007, 0.0559], ["Si", 0.1661, 0.1662, 0.0558], ["Si", 0.3335, 0.5002, 0.056], ["Si", 0.4996, 0.8329, 0.0555], ["Si", 0.4998, 0.3332, 0.0559], ["Si", 0.6662, 0.6661, 0.0558], ["Si", 0.8336, 0.9991, 0.0551], ["Si", 0.6667, 0.1668, 0.0555], ["Si", 0.8321, 0.4993, 0.0552], ["Si", 0.9989, 0.8321, 0.0555], ["Si", 0.0001, 0.3342, 0.0557], ["C", 0.1667, 0.5, 0.0697], ["C", 0.3333, 0.8333, 0.0697], ["C", 0.1667, 1.0, 0.0697], ["C", 0.3333, 0.3333, 0.0697], ["C", 0.5, 0.6667, 0.0697], ["C", 0.5, 0.1667, 0.0697], ["C", 0.6667, 0.5, 0.0697], ["C", 0.8333, 0.8333, 0.0697], ["C", 0.6667, 1.0, 0.0697], ["C", 0.8333, 0.3333, 0.0697], ["C", 0.0, 0.6667, 0.0697], ["C", 0.0, 0.1667, 0.0697], ["Si", 0.1667, 0.5, 0.1117], ["Si", 0.3333, 0.8333, 0.1117], ["Si", 0.1667, 1.0, 0.1117], ["Si", 0.3333, 0.3333, 0.1117], ["Si", 0.5, 0.6667, 0.1117], ["Si", 0.5, 0.1667, 0.1117], ["Si", 0.6667, 0.5, 0.1117], ["Si", 0.8333, 0.8333, 0.1117], ["Si", 0.6667, 1.0, 0.1117], ["Si", 0.8333, 0.3333, 0.1117], ["Si", 0.0, 0.6667, 0.1117], ["Si", 0.0, 0.1667, 0.1117], ["C", 0.1667, 0.6667, 0.1257], ["C", 0.3333, 0.0, 0.1257], ["C", 0.1667, 0.1667, 0.1257], ["C", 0.3333, 0.5, 0.1257], ["C", 0.5, 0.8333, 0.1257], ["C", 0.5, 0.3333, 0.1257], ["C", 0.6667, 0.6667, 0.1257], ["C", 0.8333, 0.0, 0.1257], ["C", 0.6667, 0.1667, 0.1257], ["C", 0.8333, 0.5, 0.1257], ["C", 0.0, 0.8333, 0.1257], ["C", 0.0, 0.3333, 0.1257], ["Si", 0.1667, 0.6667, 0.1675], ["Si", 0.3333, 0.0, 0.1675], ["Si", 0.1667, 0.1667, 0.1675], ["Si", 0.3333, 0.5, 0.1675], ["Si", 0.5, 0.8333, 0.1675], ["Si", 0.5, 0.3333, 0.1675], ["Si", 0.6667, 0.6667, 0.1675], ["Si", 0.8333, 0.0, 0.1675], ["Si", 0.6667, 0.1667, 0.1675], ["Si", 0.8333, 0.5, 0.1675], ["Si", 0.0, 0.8333, 0.1675], ["Si", 0.0, 0.3333, 0.1675], ["C", 1.0, 0.5, 0.1814], ["C", 0.1667, 0.8333, 0.1814], ["C", 0.0, 0.0, 0.1814], ["C", 0.1667, 0.3333, 0.1814], ["C", 0.3333, 0.6667, 0.1814], ["C", 0.3333, 0.1667, 0.1814], ["C", 0.5, 0.5, 0.1814], ["C", 0.6667, 0.8333, 0.1814], ["C", 0.5, 1.0, 0.1814], ["C", 0.6667, 0.3333, 0.1814], ["C", 0.8333, 0.6667, 0.1814], ["C", 0.8333, 0.1667, 0.1814], ["Si", 1.0, 0.5, 0.2234], ["Si", 0.1667, 0.8333, 0.2234], ["Si", 0.0, 0.0, 0.2234], ["Si", 0.1667, 0.3333, 0.2234], ["Si", 0.3333, 0.6667, 0.2234], ["Si", 0.3333, 0.1667, 0.2234], ["Si", 0.5, 0.5, 0.2234], ["Si", 0.6667, 0.8333, 0.2234], ["Si", 0.5, 1.0, 0.2234], ["Si", 0.6667, 0.3333, 0.2234], ["Si", 0.8333, 0.6667, 0.2234], ["Si", 0.8333, 0.1667, 0.2234], ["C", 0.1667, 0.6667, 0.2373], ["C", 0.3333, 0.0, 0.2373], ["C", 0.1667, 0.1667, 0.2373], ["C", 0.3333, 0.5, 0.2373], ["C", 0.5, 0.8333, 0.2373], ["C", 0.5, 0.3333, 0.2373], ["C", 0.6667, 0.6667, 0.2373], ["C", 0.8333, 0.0, 0.2373], ["C", 0.6667, 0.1667, 0.2373], ["C", 0.8333, 0.5, 0.2373], ["C", 0.0, 0.8333, 0.2373], ["C", 0.0, 0.3333, 0.2373], ["H", 0.1667, 0.6667, 0.2611], ["H", 0.3333, 0.0, 0.2611], ["H", 0.1667, 0.1667, 0.2611], ["H", 0.3333, 0.5, 0.2611], ["H", 0.5, 0.8333, 0.2611], ["H", 0.5, 0.3333, 0.2611], ["H", 0.6667, 0.6667, 0.2611], ["H", 0.8333, 0.0, 0.2611], ["H", 0.6667, 0.1667, 0.2611], ["H", 0.8333, 0.5, 0.2611], ["H", 0.0, 0.8333, 0.2611], ["H", 0.0, 0.3333, 0.2611], ["O", 0.0836, 0.7538, 0.7945], ["O", 0.3139, 0.6507, 0.9637], ["O", 0.1976, 0.1011, 0.7102], ["Sc", 0.5007, 0.8349, 0.6693], ["O", 0.6014, 0.6525, 0.856], ["O", 0.8078, 0.6572, 0.6446], ["O", 0.7912, 0.1759, 0.7624], ["O", 0.1859, 0.8484, 0.9652], ["O", 0.64, 0.9958, 0.696], ["O", 0.9166, 0.7486, 0.7448], ["O", 0.5404, 0.8927, 0.865], ["Nb", 0.4546, 0.2162, 0.8229], ["O", 0.8271, 0.9339, 0.7529], ["O", 0.4028, 0.3761, 0.6926], ["Sc", 0.4446, 0.4835, 0.8775], ["O", 0.2435, 0.0841, 0.8184], ["Nb", 0.4846, 0.2923, 0.9308], ["Nb", 0.1984, 0.2835, 0.7756], ["O", 0.331, 0.1597, 0.6439], ["O", 0.997, 0.2225, 0.8747], ["O", 0.2678, 0.7064, 0.7555], ["O", 0.5762, 0.5969, 0.7557], ["Nb", 0.7183, 0.5794, 0.738], ["O", 0.1122, 0.8168, 0.9137], ["Sc", 0.6986, 0.1745, 0.6696], ["Sc", 0.1353, 0.657, 0.6722], ["O", 0.1705, 0.4771, 0.6935], ["O", 0.0304, 0.9917, 0.9631], ["O", 0.0981, 0.042, 0.767], ["Sc", 0.6825, 0.1473, 0.9426], ["O", 0.9998, 0.5219, 0.9636], ["O", 0.059, 0.0451, 0.9062], ["Nb", 0.009, 0.9546, 0.7271], ["O", 0.1801, 0.5256, 0.9143], ["O", 0.4814, 0.6308, 0.9155], ["Sc", 0.4097, 0.2468, 0.725], ["O", 0.4617, 0.0955, 0.8516], ["O", 0.323, 0.8173, 0.696], ["Sc", 0.8347, 0.8379, 0.6696], ["O", 0.364, 0.2669, 0.7682], ["Nb", 0.6685, 0.6769, 0.9351], ["O", 0.7829, 0.8233, 0.9084], ["Sc", 0.4472, 0.6825, 0.7692], ["O", 0.0935, 0.2316, 0.8119], ["O", 0.9832, 0.4216, 0.8238], ["O", 0.5606, 0.7889, 0.8042], ["Nb", 0.0432, 0.6568, 0.7565], ["O", 0.1742, 0.8704, 0.742], ["O", 0.1706, 0.832, 0.6448], ["O", 0.3235, 0.6608, 0.6444], ["O", 0.4637, 0.3573, 0.8459], ["O", 0.8347, 0.1708, 0.6436], ["Nb", 0.8903, 0.0238, 0.8908], ["O", 0.8018, 0.6597, 0.9624], ["O", 0.8923, 0.0054, 0.7026], ["Sc", 0.8268, 0.3436, 0.7907], ["O", 0.7263, 0.6631, 0.6997], ["O", 0.4993, 0.509, 0.643], ["O", 0.3828, 0.9978, 0.7792], ["O", 0.0058, 0.9899, 0.6438], ["Nb", 0.1651, 0.9852, 0.9335], ["Nb", 0.0845, 0.3477, 0.8429], ["Nb", 0.3766, 0.9013, 0.7337], ["O", 0.3342, 0.1706, 0.9638], ["O", 0.0044, 0.5136, 0.6445], ["O", 0.0104, 0.8484, 0.6926], ["O", 0.7443, 0.0669, 0.9055], ["O", 0.2697, 0.4722, 0.8552], ["O", 0.6089, 0.2216, 0.9069], ["Nb", 0.1984, 0.9553, 0.7869], ["O", 0.6257, 0.2887, 0.8023], ["Nb", 0.0218, 0.3935, 0.7225], ["Nb", 0.6165, 0.1, 0.874], ["O", 0.6353, 0.4011, 0.7159], ["O", 0.512, 0.0021, 0.9634], ["Nb", 0.3374, 0.4833, 0.6726], ["O", 0.4912, 0.4915, 0.9634], ["O", 0.3432, 0.1104, 0.9128], ["O", 0.6684, 0.8339, 0.6443], ["O", 0.8275, 0.5156, 0.7659], ["Nb", 0.6356, 0.8221, 0.8417], ["Nb", 0.7513, 0.0327, 0.7344], ["O", 0.519, 0.0096, 0.6446], ["O", 0.0214, 0.4597, 0.7625], ["Sc", 0.1799, 0.0101, 0.6681], ["O", 0.8475, 0.1769, 0.9645], ["O", 0.3354, 0.348, 0.9145], ["O", 0.6106, 0.4796, 0.913], ["O", 0.1958, 0.3527, 0.6433], ["O", 0.6657, 0.335, 0.6464], ["O", 0.8369, 0.9478, 0.8516], ["O", 0.4566, 0.0925, 0.7205], ["O", 0.7493, 0.1896, 0.8475], ["O", 0.0216, 0.5817, 0.7139], ["Sc", 0.6394, 0.4864, 0.6714], ["Sc", 0.1429, 0.6698, 0.9385], ["O", 0.2959, 0.4764, 0.7817], ["O", 0.5463, 0.8875, 0.7469], ["O", 0.8499, 0.2564, 0.7064], ["O", 0.4642, 0.6557, 0.6912], ["O", 0.1777, 0.3463, 0.9649], ["Nb", 0.2979, 0.4871, 0.9364], ["O", 0.6335, 0.309, 0.9623], ["O", 0.099, 0.2771, 0.7397], ["O", 0.6526, 0.8027, 0.9633]]}, "definitions": "The barrier for holes is the channel's valence edge less the insulator's, and that for electrons is the insulator's conduction edge less the channel's. By our own rule, the glass's valence edge passes over one filled level for every 20 anions, which in oxides usually puts it 0.2 to 0.7 eV under the highest, and with nitrogen can put it further. Its conduction edge passes over up to as many empty levels that are spread over fewer than ten atoms.", "run_times": ["r²SCAN and HSE06 on the channel's crystal (8 atoms): 8 s on 16 vCPUs (Intel Xeon).", "melt, quench and vibrations of the glass with PET-MAD, 6 runs (99 atoms): 2,027 to 2,210 s each on 4 vCPUs (AMD EPYC).", "r²SCAN relaxation of the glass in the DFT code, 6 runs (99 atoms): 274 to 519 s each on 16 vCPUs (AMD EPYC, Intel Xeon).", "levels of the glass in the DFT code, once with HSE06 and twice with dielectric-dependent PBE0, 6 runs (99 atoms): 221 to 609 s each on 16 vCPUs (AMD EPYC, Intel Xeon).", "melt and quench of the insulator on the channel with PET-MAD, 10 runs (273 atoms): 717 to 2,547 s each on 16 vCPUs (AMD EPYC, Intel Xeon).", "r²SCAN relaxation of the stack in the DFT code, 10 runs (369 atoms): 213 to 732 s each on 16 vCPUs (AMD EPYC, Intel Xeon)."]}